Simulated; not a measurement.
{"property": "hyperfine couplings of a paramagnetic defect, as ESR and ENDOR would see them", "host": "monoclinic ZrO₂", "formula": "ZrO2", "defect": "Cl on a site of O next to Sr on a site of Zr", "symbol": "Cl_O–Sr_Zr", "charge": 0, "spin_S": "1/2", "lies_on": "site 2 of O's 2 kinds (3 Zr at a mean 2.09 Å in the crystal)", "method": "Every coupling is calculated by DFT, and not measured, in the plane-wave PAW program VASP 6.6.1 (a patched build), with the tensors as in Szász, Hornos, Marsman and Gali (Phys. Rev. B 88, 075202). Each is under its method's name: the screened hybrid HSE06; DD-PBE0, an unscreened hybrid with a share of 1/ε∞ = 0.206 of exact exchange (with ε∞ from r²SCAN in our DFT code); the meta-GGA r²SCAN; or the GGA PBEsol. With less exact exchange a trapped carrier tends to spread further. The cell has 144 sites, on r²SCAN's lattice from our DFT code, with the Γ point alone, a cutoff of 400 eV and the PAW files Cl_GW, O, Sr_sv_GW and Zr_sv_GW. The starting structure and the spin came from an earlier search over sites, shapes and spins, in r²SCAN and HSE06 in our DFT code. HSE06 relaxed it at that spin, aiming at forces under 0.05 eV/Å. Each method was then made self-consistent at that one structure and spin, from HSE06's orbitals. The contact term includes VASP's perturbative term for the core's polarisation at O, which VASP finds with a GGA's potential in every method. It leaves out the frozen core's polarisation at Cl, Sr and Zr. The calculation is scalar-relativistic, with no spin–orbit coupling, and so has no g shift and no orbital term. It has no vibrations either. Nuclear spins, moments and abundances are from EasySpin's table, after Stone (IAEA INDC(NDS)-0658 and 0650).", "lab_check": "For nuclei other than transition-metal guests' own, the method passed its check against 73 measured couplings of 45 centres: HSE06's median error in a coupling's size was 7%, with 65 within 30%. DD-PBE0's was 7%, r²SCAN's 10% and PBEsol's 19%. HSE06's median error in 16 measured quadrupole couplings' sizes was 8%, and 58 of 71 centres had the point group of their source's model. Signs weren't checked, and many of the measured values were read from abstracts or from others' tables. Another 8 measured centres have no finished calculation.", "known_error": "In tests in HSE06 on a few centres, the largest coupling of the atom with the most spin changed by up to 7% in a cell twice as large (5 centres, in SiC, AlN, Si₃N₄ and HfO₂), by up to 3% with a higher cutoff and finer grids (9 centres), and by under 1% when relaxed further (10). In the first two of those tests, weaker couplings changed by up to 11% and 6%. All of those were at the Γ point. For five more centres in smaller cells of InGaZnO₄, In₂O₃ and ZnO, three of them at a mean-value point, the higher cutoff and finer grids changed none by over 4%. In narrower gaps the spin reaches further, and the errors are larger: for Se⁺ in Si, in PBEsol, 512 sites on a mesh changed the nearest Si's coupling by about 20%, and a weaker one by over a factor of two. Each PAW file was tested on a few small radicals or free ions, against all-electron X2C in PySCF in the same functional, with the coupling's operator by our own code. Each isotope below has VASP's error in a for the worst test with s-like spin, and for the worst with pure p or d spin, whose a comes from polarisation alone, where there was such a test. Those errors are percentages of the all-electron HSE06 value, and a positive one lies on the side away from zero. With p or d spin, much of r²SCAN's and PBEsol's difference from HSE06 in a is this error in the core's treatment, so b and the atoms' spins compare the functionals more fairly. The field gradients weren't tested in that way. Quadrupole couplings of B, Zn, Ga, Ge and In may be somewhat off. Searching 61 defects again, with three times the random moves, found a lower state at 7 of their 183 stable charges (4%).", "definitions": "Couplings are for H = S·A·I, with the state's whole spin S, and include the sign of the isotope's magnetic moment. The isotropic part a is the contact term. The axial part b is half of the dipolar principal value of largest size, so an axial tensor has a + 2b along its axis and a − b across it. At g = 2, 28.0 MHz splits a line by 1 mT. Vzz is the electric field gradient's principal value of largest size, and η is |Vxx − Vyy|/|Vzz|. In the methods other than HSE06, b and Vzz are from the principal values whose axes lie nearest to HSE06's. An atom's spin is the net spin, in electrons, of all the space that is nearer to it than to any other atom, so a vacancy's is shared among its neighbours. The parts by angular momentum are those within its PAW sphere, which misses much of a diffuse orbital and can take in some of a neighbour's. Places are in Å from the defect's middle. They and the axes are in the Cartesian frame of the primitive cell below. A small v is a vacancy.", "notes": ["In the search this charge was never the lowest, at any Fermi level in the gap, so it would be seen only out of equilibrium, as after light or irradiation.", "A list of an atom's neighbours stops at twelve, so more can lie within its range of lengths.", "A small a of Zr is rough, and wasn't used in finding the point group. The couplings were calculated with VASP's fine grid doubled. "], "structure_in_HSE06": {"in_words": "One Cl lies 0.98 Å from a 3-fold site of O, with 8 O at 2.34 to 3.00 Å, 3 Zr at 2.49 to 2.97 Å and 1 Sr at 2.80 Å. One Sr lies on a 7-fold site of Zr, with 6 O at 2.29 to 2.49 Å and 1 Cl at 2.80 Å. Those two atoms are 2.80 Å apart.", "atoms_as_element_x_y_z_spin": ["Cl -0.26 0.09 -1.37 0.15", "Sr 0.26 -0.09 1.37 0.00", "O -0.92 1.76 2.03 0.00", "O 1.12 -1.61 2.88 0.00", "O -1.78 -1.08 0.89 0.00", "O -1.10 -2.09 -1.48 0.75", "O 1.54 1.18 3.05 0.00", "O 1.58 -1.69 0.03 0.00", "O 1.92 1.30 0.15 0.01", "Zr -2.63 -0.47 -0.84 -0.01", "Zr 0.93 2.40 -1.44 0.02", "O 0.14 1.76 -3.44 0.01", "O 1.86 -1.47 -2.58 0.00", "Zr 1.18 0.06 -3.98 0.00", "O -2.92 1.06 -2.30 0.00", "O 2.37 1.09 -2.40 0.00"]}, "spin_on_all_atoms_by_element": {"HSE06": {"Cl": 0.15, "O": 0.85, "Sr": 0.0, "Zr": -0.01}, "DD-PBE0": {"Cl": 0.16, "O": 0.85, "Sr": 0.0, "Zr": -0.01}, "r²SCAN": {"Cl": 0.16, "O": 0.85, "Sr": 0.0, "Zr": -0.01}, "PBEsol": {"Cl": 0.18, "O": 0.82, "Sr": 0.0, "Zr": 0.0}}, "isotopes": {"³⁵Cl": {"I": "3/2", "γ/2π_MHz/T": 4.177, "Q_barn": -0.0817, "natural_abundance_percent": 75.78, "tests_on_radicals": {"with s-like spin": {"all_electron_a_in_HSE06_MHz": 75.1, "VASP's_error_percent": {"HSE06": 2, "r²SCAN": -10, "PBEsol": 9}}, "with pure p spin": {"all_electron_a_in_HSE06_MHz": -17.0, "VASP's_error_percent": {"HSE06": -28, "r²SCAN": 82, "PBEsol": -97}}, "VASP's_error_in_b_in_HSE06_percent": 0}}, "⁸⁷Sr": {"I": "9/2", "γ/2π_MHz/T": -1.851, "Q_barn": 0.305, "natural_abundance_percent": 7.0, "tests_on_radicals": {"with s-like spin": {"all_electron_a_in_HSE06_MHz": -405, "VASP's_error_percent": {"HSE06": -2, "r²SCAN": 24, "PBEsol": -1}}, "VASP's_error_in_b_in_HSE06_percent": 8}}, "¹⁷O": {"I": "5/2", "γ/2π_MHz/T": -5.774, "Q_barn": -0.0256, "natural_abundance_percent": 0.038, "tests_on_radicals": {"with s-like spin": {"all_electron_a_in_HSE06_MHz": -275, "VASP's_error_percent": {"HSE06": 3, "r²SCAN": 15, "PBEsol": 6}}, "with pure p spin": {"all_electron_a_in_HSE06_MHz": -58.8, "VASP's_error_percent": {"HSE06": 5, "r²SCAN": 69, "PBEsol": 19}}, "VASP's_error_in_b_in_HSE06_percent": 2}}, "⁹¹Zr": {"I": "5/2", "γ/2π_MHz/T": -3.975, "Q_barn": -0.176, "natural_abundance_percent": 11.22, "tests_on_radicals": {"with pure d spin": {"all_electron_a_in_HSE06_MHz": 241, "VASP's_error_percent": {"HSE06": 16, "r²SCAN": 58}}, "with s-like spin": {"all_electron_a_in_HSE06_MHz": -255, "VASP's_error_percent": {"HSE06": -12, "r²SCAN": -9, "PBEsol": -10}}, "VASP's_error_in_b_in_HSE06_percent": 0}}}, "about_the_shells": "No symmetry was imposed on the runs. The approximate point group has those of the crystal's operations that keep the nearby atoms within 0.07 Å (0.2 Å in a flexible network, if its bonds match), and the main spins and their couplings within 15%, in HSE06 or on a mesh if one was run. Spins and tensors are averaged over it, since the supercell and its k-point often have less symmetry than the defect. Where they split like nuclei by more than that, the group found is too low. A shell is the nuclei of one element that lie about as far from the defect's middle and whose principal values match within about 5% of the largest, by symmetry or by chance. Its values are their mean, and its place, neighbours and axis are those of one of them. Only the defect's own atoms, those with the most spin and the most strongly coupled are given, and none that lies nearly as close to the defect's image in the next cell. The values are for one frozen structure, whose spin can be gathered on fewer atoms than ESR finds. A real centre that hops or tunnels between like distortions shows their average, and one on another of the host's sites may differ.", "approximate_point_group": "C1", "shells": [{"nucleus": "³⁵Cl", "count": 1, "role": "the defect's own", "place_Å": "-0.26 0.09 -1.37", "from_the_nearest_atom_with_the_most_spin_Å": 2.34, "neighbours": "2 O at 2.34 to 2.69 Å, 3 Zr at 2.49 to 2.97 Å and 1 Sr at 2.80 Å", "spin_on_each_atom": {"HSE06": 0.154, "DD-PBE0": 0.161, "r²SCAN": 0.164, "PBEsol": 0.185}, "spin_in_its_sphere_in_HSE06": {"s": 0.01, "p": 0.119, "d": 0.005}, "isotropic_a_MHz": {"HSE06": 74.8, "DD-PBE0": 72.1, "r²SCAN": 74.0, "PBEsol": 56.3}, "axial_b_MHz": {"HSE06": 29.4, "DD-PBE0": 30.6, "r²SCAN": 30.8, "PBEsol": 35.0}, "principal_values_in_HSE06_MHz": [134, 45.7, 45.2], "axis_of_b_in_HSE06": "0.25 0.97 0.07", "quadrupole_coupling_eQVzz/h_MHz": {"HSE06": -22.7, "DD-PBE0": -23.3, "r²SCAN": -22.6, "PBEsol": -25.4}, "η_in_HSE06": 0.95}, {"nucleus": "⁸⁷Sr", "count": 1, "role": "the defect's own", "place_Å": "0.26 -0.09 1.37", "from_the_nearest_atom_with_the_most_spin_Å": 3.74, "neighbours": "6 O at 2.29 to 2.49 Å and 1 Cl at 2.80 Å", "spin_on_each_atom": {"HSE06": 0.0, "DD-PBE0": 0.0, "r²SCAN": 0.0, "PBEsol": 0.0}, "isotropic_a_MHz": {"HSE06": 0.16, "DD-PBE0": 0.14, "r²SCAN": 0.32, "PBEsol": 0.17}, "axial_b_MHz": {"HSE06": -0.06, "DD-PBE0": -0.05, "r²SCAN": -0.05, "PBEsol": 0.01}, "principal_values_in_HSE06_MHz": [0.25, 0.18, 0.04], "axis_of_b_in_HSE06": "0.13 0.68 0.72", "quadrupole_coupling_eQVzz/h_MHz": {"HSE06": 56.4, "DD-PBE0": 56.3, "r²SCAN": 57.4, "PBEsol": 54.4}, "η_in_HSE06": 0.37}, {"nucleus": "¹⁷O", "count": 1, "role": "the one with the most spin in HSE06", "place_Å": "-1.10 -2.09 -1.48", "neighbours": "3 Zr at 2.21 to 2.31 Å and 1 Cl at 2.34 Å", "spin_on_each_atom": {"HSE06": 0.753, "DD-PBE0": 0.733, "r²SCAN": 0.69, "PBEsol": 0.559}, "spin_in_its_sphere_in_HSE06": {"s": 0.012, "p": 0.627}, "isotropic_a_MHz": {"HSE06": -51.3, "DD-PBE0": -46.6, "r²SCAN": -90.8, "PBEsol": -27.1}, "core's_part_of_a_in_HSE06_MHz": 101, "axial_b_MHz": {"HSE06": -117, "DD-PBE0": -114, "r²SCAN": -108, "PBEsol": -85.6}, "principal_values_in_HSE06_MHz": [-285, 65.8, 65.2], "axis_of_b_in_HSE06": "0.44 0.88 -0.15", "quadrupole_coupling_eQVzz/h_MHz": {"HSE06": -12.6, "DD-PBE0": -12.3, "r²SCAN": -11.4, "PBEsol": -8.62}, "η_in_HSE06": 0.19}, {"nucleus": "¹⁷O", "count": 1, "place_Å": "-0.44 -4.50 -0.60", "from_the_nearest_atom_with_the_most_spin_Å": 2.65, "neighbours": "3 Zr at 2.04 to 2.18 Å", "spin_on_each_atom": {"HSE06": 0.042, "DD-PBE0": 0.045, "r²SCAN": 0.056, "PBEsol": 0.069}, "spin_in_its_sphere_in_HSE06": {"s": 0.001, "p": 0.038}, "isotropic_a_MHz": {"HSE06": -7.99, "DD-PBE0": -7.58, "r²SCAN": -10.6, "PBEsol": -5.46}, "core's_part_of_a_in_HSE06_MHz": 6.17, "axial_b_MHz": {"HSE06": -7.45, "DD-PBE0": -7.96, "r²SCAN": -9.48, "PBEsol": -10.9}, "principal_values_in_HSE06_MHz": [-22.9, -0.67, -0.43], "axis_of_b_in_HSE06": "-0.46 0.88 -0.13", "quadrupole_coupling_eQVzz/h_MHz": {"HSE06": -0.81, "DD-PBE0": -0.82, "r²SCAN": -0.9, "PBEsol": -1.05}, "η_in_HSE06": 0.56}, {"nucleus": "⁹¹Zr", "count": 1, "place_Å": "0.93 2.40 -1.44", "from_the_nearest_atom_with_the_most_spin_Å": 4.92, "neighbours": "6 O at 2.05 to 2.24 Å and 1 Cl at 2.59 Å", "spin_on_each_atom": {"HSE06": 0.017, "DD-PBE0": 0.018, "r²SCAN": 0.018, "PBEsol": 0.018}, "spin_in_its_sphere_in_HSE06": {"s": 0.002, "p": 0.002, "d": 0.006}, "isotropic_a_MHz": {"HSE06": -11.1, "DD-PBE0": -10.5, "r²SCAN": -10.0, "PBEsol": -6.25}, "axial_b_MHz": {"HSE06": -3.76, "DD-PBE0": -3.87, "r²SCAN": -3.94, "PBEsol": -4.0}, "principal_values_in_HSE06_MHz": [-18.6, -7.53, -7.09], "axis_of_b_in_HSE06": "0.48 0.87 -0.14", "quadrupole_coupling_eQVzz/h_MHz": {"HSE06": -47.6, "DD-PBE0": -47.5, "r²SCAN": -46.4, "PBEsol": -44.8}, "η_in_HSE06": 0.44}, {"nucleus": "¹⁷O", "count": 1, "place_Å": "-2.84 -4.12 -2.32", "from_the_nearest_atom_with_the_most_spin_Å": 2.81, "neighbours": "4 Zr at 2.17 to 2.28 Å", "spin_on_each_atom": {"HSE06": 0.022, "DD-PBE0": 0.023, "r²SCAN": 0.027, "PBEsol": 0.032}, "spin_in_its_sphere_in_HSE06": {"s": 0.001, "p": 0.02}, "isotropic_a_MHz": {"HSE06": -5.05, "DD-PBE0": -4.78, "r²SCAN": -6.26, "PBEsol": -3.55}, "core's_part_of_a_in_HSE06_MHz": 3.21, "axial_b_MHz": {"HSE06": -4.09, "DD-PBE0": -4.27, "r²SCAN": -4.97, "PBEsol": -5.28}, "principal_values_in_HSE06_MHz": [-13.2, -0.99, -0.93], "axis_of_b_in_HSE06": "0.55 0.74 0.39", "quadrupole_coupling_eQVzz/h_MHz": {"HSE06": -0.93, "DD-PBE0": -0.94, "r²SCAN": -0.96, "PBEsol": -0.93}, "η_in_HSE06": 0.41}, {"nucleus": "⁹¹Zr", "count": 1, "place_Å": "-1.75 -2.61 -3.58", "from_the_nearest_atom_with_the_most_spin_Å": 2.26, "neighbours": "7 O at 2.06 to 2.26 Å", "spin_on_each_atom": {"HSE06": -0.006, "DD-PBE0": -0.006, "r²SCAN": -0.007, "PBEsol": -0.005}, "spin_in_its_sphere_in_HSE06": {"s": -0.001, "p": -0.001, "d": -0.005}, "isotropic_a_MHz": {"HSE06": 7.47, "DD-PBE0": 6.46, "r²SCAN": 6.74, "PBEsol": 5.37}, "axial_b_MHz": {"HSE06": 0.36, "DD-PBE0": 0.32, "r²SCAN": 0.31, "PBEsol": 0.12}, "principal_values_in_HSE06_MHz": [8.19, 7.18, 7.04], "axis_of_b_in_HSE06": "0.48 0.73 0.48", "quadrupole_coupling_eQVzz/h_MHz": {"HSE06": -31.7, "DD-PBE0": -31.6, "r²SCAN": -31.2, "PBEsol": -31.1}, "η_in_HSE06": 0.32}, {"nucleus": "⁹¹Zr", "count": 1, "place_Å": "0.86 -3.10 -1.31", "from_the_nearest_atom_with_the_most_spin_Å": 2.21, "neighbours": "7 O at 2.04 to 2.30 Å", "spin_on_each_atom": {"HSE06": -0.011, "DD-PBE0": -0.011, "r²SCAN": -0.012, "PBEsol": -0.009}, "spin_in_its_sphere_in_HSE06": {"s": -0.002, "p": -0.001, "d": -0.008}, "isotropic_a_MHz": {"HSE06": 7.04, "DD-PBE0": 6.4, "r²SCAN": 6.15, "PBEsol": 4.34}, "axial_b_MHz": {"HSE06": 0.49, "DD-PBE0": 0.45, "r²SCAN": 0.47, "PBEsol": 0.32}, "principal_values_in_HSE06_MHz": [8.02, 6.82, 6.26], "axis_of_b_in_HSE06": "0.77 -0.59 -0.25", "quadrupole_coupling_eQVzz/h_MHz": {"HSE06": 31.9, "DD-PBE0": 31.6, "r²SCAN": 30.2, "PBEsol": 28.6}, "η_in_HSE06": 0.29}], "agreement_between_methods": {"about": "Each is against HSE06. The overlap is 1 − Σ|s − s′|/Σ(|s| + |s′|) over all atoms, and is 1 where their spins are the same. The counts and the mean are over the shells above that have a principal value of 5 MHz or more in HSE06, and the mean is of the changes' sizes, in the principal value whose axis lies nearest to that of HSE06's largest. DD-PBE0 has nearly HSE06's share of exact exchange in this host, so their agreement is little test.", "DD-PBE0": {"overlap_of_the_atoms'_spins": 0.98, "shells_with_the_same_sign_of_a": "7 of 7", "same_strongest_shell": true, "mean_change_in_the_largest_principal_value_percent": 4}, "r²SCAN": {"overlap_of_the_atoms'_spins": 0.94, "shells_with_the_same_sign_of_a": "7 of 7", "same_strongest_shell": true, "mean_change_in_the_largest_principal_value_percent": 12}, "PBEsol": {"overlap_of_the_atoms'_spins": 0.82, "shells_with_the_same_sign_of_a": "7 of 7", "same_strongest_shell": true, "mean_change_in_the_largest_principal_value_percent": 22}}, "host_crystal": {"space_group": "P2_1/c", "primitive_cell_Å": ["5.1534 0.0000 -0.0098", "0.0000 5.2249 0.0000", "-0.8617 0.0000 5.2606"], "supercell_matrix": [[-1, -2, -1], [1, -2, 1], [-2, 1, 1]], "nearest_image_Å": 12.5}, "run_times": ["a rough start in PBEsol or PBEsol+U, an HSE06 relaxation, and the couplings in HSE06 and then in the three other methods, in VASP (144 atoms): 11,747 s on 16 vCPUs (AMD EPYC)."]}